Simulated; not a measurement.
{"step": "CH3CH2CH2CH* → CH3CH2CH2C* + H*", "face": "θ-CuAl₂(001)", "about": "Part of a network of reactions for the thermal atomic layer deposition of CuAl2 on itself. The slab was cut from the crystal at rev-vdW-DF2's lattice (a = 6.044, c = 4.870 Å), and is 7.1 Å thick, with its lowest 55% of atoms held and Al outermost. In rev-vdW-DF2 it had the lowest surface energy of 29 endings of 9 low-index faces that aren't polar, each in its smallest cell, at chemical potentials midway between those of the film's equilibria with its two neighbouring solids. In rev-vdW-DF2's tests of this slab with Cl, CO and an adatom, a finer k-mesh than the energies' moved an energy of adsorption by up to 0.07 eV (5.8%), a wider cell (where the site was the same) by 0.02 eV (1.8%), and more held layers by 0.10 eV (8.0%), where the percentages are of those energies' mean size. The film is taken to be this form of the crystal, though it may grow in another, or be amorphous.", "method": "Plane-wave PAW DFT in our DFT code. rev-vdW-DF2 made the structures and vibrations, from starts that learned potentials proposed, and r²SCAN+rVV10, optB88-vdW and RPBE are single points on those structures. optB88-vdW is close kin to rev-vdW-DF2, so their agreement shows little, and RPBE has no dispersion, so it binds large fragments too weakly. A star marks what is adsorbed. Each fragment is alone in its cell on a clean face, where a film that grows is crowded and rough. Energies are electronic, with no zero-point energy unless they say so. The slab is Al64Cu24, with its lowest 48 atoms held, in a cell of 1.46 nm² by 25 Å, with a dipole correction. Its k-mesh is 3×3 for structures and 3×3 for energies, which are extrapolated from a Gaussian smearing of 0.2 eV. Each energy had a search for lower electronic states. rev-vdW-DF2's also tested for a magnet, and the other methods have spin only where it found one. Wavenumbers are with the slab held still, so by the reduced mass the stretch of a bond to one of its atoms is too low, by up to about half where that atom is much the lighter. Reactants and products are each at their lowest found, and apart, from runs that aren't among those timed here. Atoms count as bonded within 1.22 times the sum of their covalent radii plus 0.1 Å, and hollows of different stacking aren't told apart.", "search": "The learned potential PET-MAD began 18 scans and 40 guesses with the bonds half made, and refined the lowest, which it also tried at 24 other places. Another learned potential climbed from 32 copies of the lowest tops. DFT tried 4 of the lowest paths, and a lower one may exist. Moves between sites and conformers are taken to be faster than the step. One calculator jumped between all these structures, which is the likely cause of any warning on its trajectory's energy.", "known_errors": ["Against 15 barriers of small molecules on Ru, Rh, Ir and NiAl, derived from measurements (three are those of functionals that match molecular beams, one of them RPBE), the mean absolute error was 0.41 eV (46% of the mean size) in rev-vdW-DF2, 0.50 (55%) in r²SCAN+rVV10, 0.35 (39%) in optB88-vdW and 0.16 (18%) in RPBE. On average rev-vdW-DF2 put the 7 from the gas 0.56 eV (77%) too low, the 5 splittings on the surface 0.29 eV (31%) too low and the 3 recombinations 0.28 eV (22%) too high. In rev-vdW-DF2, 29 differences between them of over 0.2 eV (0.87 on average) were 58% off, and 86% had the right sign. So rev-vdW-DF2 missed our pass mark (0.2 eV and 25%, with differences under 50% off and 85% right in sign). RPBE met it. Trends between faces are barely tested. No measured case had a halogen, a precursor or a large ligand, or was on Mo or a silicide.", "A random 162 steps were searched again on PET-MAD alone, about three times as hard and from another seed. In rev-vdW-DF2 its top was over 0.1 eV lower (about 14% of a typical barrier) in 24, and that much higher in 11. Only 10 of the lower ones were converged saddles that lead to the products, and those were at most 0.5 eV lower.", "As a test of the program alone, VASP made r²SCAN+rVV10 single points on the same structures for 1099 steps of smaller fragments without spin. Its barriers differed from our DFT code's by a mean 0.004 eV (0.6% of their mean size), and by at most 0.03."], "outcome": "The top is a saddle that was converged on DFT's forces, with a negative curvature along its mode. DFT relaxations from its two sides gave the structures before and after it. Those could stop at 0.05 eV/Å, so either may be a shelf and no true minimum.", "top_above_the_reactants_eV": {"rev-vdW-DF2": 1.36, "r²SCAN+rVV10": 1.58, "optB88-vdW": 1.35, "RPBE": 1.44, "range": "0.23 eV, 16% of their mean size (0.23 eV without RPBE)"}, "reaction_energy_eV": {"rev-vdW-DF2": 0.39, "r²SCAN+rVV10": 0.57, "optB88-vdW": 0.3, "RPBE": 0.4, "range": "0.27 eV, 65% of their mean size (0.27 eV without RPBE)", "signs": "agree"}, "rates": {"about": "By transition-state theory, at kT/h over the highest in free energy of the top and the two sides, with no tunnelling, diffusion or count of equivalent paths. Where two fragments meet, a constant is per site, and is to be multiplied by both coverages. The adsorbate's atoms vibrate harmonically on a rigid slab, with imaginary modes and those under 50 cm⁻¹ raised to that, which understates the entropy of what is loosely bound.", "°C": [200, 300, 400], "forward": {"rev-vdW-DF2_zero_point_change_to_the_top_eV": -0.19, "rev-vdW-DF2_prefactor_over_the_top_at_300_°C_per_s": "1.1e+13", "log10_rate_constant_per_s": {"rev-vdW-DF2": [0.5, 2.7, 4.4], "r²SCAN+rVV10": [-1.9, 0.8, 2.7], "optB88-vdW": [0.6, 2.8, 4.4], "RPBE": [-0.4, 2.1, 3.8], "range": [2.5, 2.0, 1.7], "range_without_RPBE": [2.5, 2.0, 1.7]}}, "backward": {"rev-vdW-DF2_zero_point_change_to_the_top_eV": -0.07, "rev-vdW-DF2_prefactor_over_the_top_at_300_°C_per_s": "8.8e+12", "log10_rate_constant_per_s": {"rev-vdW-DF2": [3.3, 5.0, 6.2], "r²SCAN+rVV10": [2.8, 4.6, 5.9], "optB88-vdW": [2.4, 4.3, 5.6], "RPBE": [2.6, 4.4, 5.8], "range": [0.9, 0.7, 0.6], "range_without_RPBE": [0.9, 0.7, 0.6]}}}, "in_rev-vdW-DF2": {"apart": {"CH3CH2CH2CH*": "C to 2 Al", "CH3CH2CH2C*": "C to 3 Al", "H*": "H to 1 Al"}, "along_the_path": {"before": {"eV_against_the_top_on_the_structures_mesh": -1.36, "parting_C1–H2_Å": 1.11, "bonded": "C to 2 Al"}, "top": {"eV_against_the_top_on_the_structures_mesh": 0.0, "parting_C1–H2_Å": 1.62, "bonded": "C to 3 Al; H to 1 Al"}, "after": {"eV_against_the_top_on_the_structures_mesh": -0.93, "parting_C1–H2_Å": 3.1, "bonded": "C to 3 Al; H to 1 Al"}}, "at_the_top": {"bonds_to_the_slab_Å": {"C1–Al(s)": [1.99, 2.0, 2.31], "H2–Al(s)": [1.83]}, "own_bonds_Å": {"C1–C3": 1.53, "C3–C6": 1.54, "C6–C9": 1.53}, "bader_charge_e": -2.09, "bader_charges_e": {"C1": -1.69, "C3": 0.06, "C6": 0.06, "C9": 0.02}, "work_function_eV": {"clean": 4.06, "with_it": 3.96}, "largest_move_of_a_slab_atom_Å": 0.61, "wavenumbers_cm-1": "1145i 17 68 104 139 183 236 274 355 407 525 589 756 824 859 970 1025 1047 1064 1082 1206 1244 1294 1318 1361 1413 1422 1436 1441 2878 2900 2907 2915 2946 2973 3004", "structure_Å": "C1 0.00 0.00 1.32; H2 1.20 -1.09 1.25; C3 -0.16 0.05 2.84; H4 -1.24 0.15 3.09; H5 0.15 -0.92 3.29; C6 0.62 1.18 3.54; H7 0.24 1.28 4.57; H8 0.39 2.13 3.03; C9 2.12 0.94 3.57; H10 2.54 0.81 2.56; H11 2.37 0.03 4.14; H12 2.65 1.79 4.03; Al(s) -1.44 1.50 0.32; Al(s) -0.83 -1.32 0.09; Al(s) 1.33 0.84 0.09; Al(s) 2.27 -2.20 0.27"}}, "doubts": ["Some of these results are doubtful; see the notes after them."], "notes_on_the_results": {"doubts": ["The top moves distant atoms of the slab by up to 0.41 Å, so its energy may include a change of the face itself."]}, "run_times": ["a search for a fragment's poses with the learned potential PET-MAD (100 atoms): 437 s on 16 vCPUs (AMD EPYC).", "a search for a step's saddles with the learned potential PET-MAD (100 atoms): 636 s on 16 vCPUs (AMD EPYC).", "rev-vdW-DF2 search for a saddle and its ends in our DFT code, with the learned potential PET-MAD choosing the steps, 2 runs (100 atoms): 680 to 1,194 s each on 16 vCPUs (AMD EPYC).", "rev-vdW-DF2 relaxation of a slab in our DFT code (88 atoms): 45 s on 16 vCPUs (AMD EPYC).", "rev-vdW-DF2 single point on a slab in our DFT code, with a search for lower electronic states, 3 runs (88 to 100 atoms): 29 to 271 s each on 16 vCPUs (AMD EPYC).", "r²SCAN+rVV10 single point on a slab in our DFT code, with a search for lower electronic states, 2 runs (88 to 100 atoms): 112 to 186 s each on 16 vCPUs (AMD EPYC).", "optB88-vdW single point on a slab in our DFT code, with a search for lower electronic states, 2 runs (88 to 100 atoms): 32 to 48 s each on 16 vCPUs (AMD EPYC).", "RPBE single point on a slab in our DFT code, with a search for lower electronic states, 2 runs (88 to 100 atoms): 34 to 39 s each on 16 vCPUs (AMD EPYC).", "searches for saddles and their ends with a learned potential, and not DFT (100 atoms): 30 s on one shared H100.", "rev-vdW-DF2 force constants of an adsorbate by finite differences in our DFT code, 2 runs (100 atoms): 1,180 to 1,221 s each on 16 vCPUs (AMD EPYC)."]}